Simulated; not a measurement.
{"formula": "La4SnTe3", "space_group": "I4/mmm", "property": "optical response and colour of a metal", "method": {"name": "r²SCAN+rVV10", "program": "dft", "known_error": "In our tests on 21 metals, its reflectance near 633 nm missed the measured one by 4 percentage points in the median, but by 19 to 28 in copper, TiN and AuAl₂, and in an earlier test by 38 in VN."}, "notes": ["The spectrum is that of independent particles, without local fields or spin–orbit coupling. The free electrons' damping isn't calculated, but taken as 0.1 eV. The transitions between bands are smeared by 0.1 eV, and their lifetimes, which would smooth peaks and dips, are left out.", "A reflectance is a flat surface's at normal incidence, and the colour is that of its mirror reflection in daylight. They and ε are means over polarisations. The film is free-standing and has that mean ε, and the sunlight is AM1.5G. The sphere is far smaller than the wavelength, and a value for a range is a mean over photon energy. The dip is the lowest clear local minimum from 390 to 750 nm, and its place is only rough.", "r²SCAN+rVV10 misplaces the f levels of La, so the transitions from or to them are unreliable.", "The lowest plasmon is taken as the first energy at which ε₁ rises through zero with an ε₂ under 2, or under 5 if that zero is sharp. The strongest peak of energy loss can lie far higher. Over 8 eV ε₁ often grazes zero, so the plasmon can be many eV wide, and another zero could have counted. Its energy hasn't been tested against measurement."], "values": {"unscreened_plasma_energy_of_free_electrons_eV": 3.57, "least_unscreened_plasma_energy_over_polarisations_eV": 3.41, "polarisation_of_plasmon_and_onset": "none, as they are those of the mean ε", "lowest_plasmon_eV": 10.65, "interband_onset_eV": null, "reflectance_percent": {"450 nm": 27, "550 nm": 32, "633 nm": 33, "650 nm": 33}, "permittivity_at_633_nm": {"ε1": 4.2, "ε2": 8.4}, "dip_in_reflectance": {"wavelength_nm": 390, "reflectance_percent": 25}, "interband_ε2": {"0.5 eV": 9.0, "0.75 eV": 4.2, "1 eV": 3.9, "1.25 eV": 5.5, "1.5 eV": 7.6, "2 eV": 8.2, "3 eV": 5.6, "5 eV": 8.1}, "colour_CIELAB": {"L*": 63, "a*": 0, "b*": 7, "C*": 7}, "sunlight_absorbed_by_an_opaque_piece_percent": 63, "daylight_through_a_10_nm_film_percent": 48, "width_of_hyperbolic_range_eV": 0.0, "absorption_of_a_small_sphere_in_water_um2_per_um3": {"400 to 700 nm": 18, "700 to 1350 nm": 12}, "mean_interband_ε2_from_800_to_2500_nm": 5.6}, "structure": {"cell": {"a": 6.491, "c": 12.998}, "sites": [["La", "4c", 0, 0.5, 0], ["La", "4e", 0, 0, 0.2458], ["Sn", "2a", 0, 0, 0], ["Te", "2b", 0, 0, 0.5], ["Te", "4d", 0, 0.5, 0.25]], "relaxed_in": "r²SCAN+rVV10", "starting_structure": "a calculated one, made by putting other elements into a structure from the Materials Project or the Crystallography Open Database and relaxing it with the learned potential PET-OMat"}, "ground_state": {"method": "r²SCAN+rVV10", "program": "dft", "energy_above_hull_meV_per_atom": 0, "magnetic_order": "none"}, "notes_on_the_results": {"notes": ["The DFT code found the electrons' ground state again for the spectrum, with its own PAW datasets, at the structure that an earlier build had relaxed. The spectrum's ε₁ includes, at each photon energy, the part from the empty bands above those that are summed, and from the atoms' cores where their datasets allow that.", "The free electrons' plasma energy is 3.57 eV (3.6 across c and 3.4 along c). The mean ε₁ first rises through zero at 1.08 eV, but with an ε₂ of 5.6 that is too damped to count as a plasmon. The lowest zero that is sharp, or has little loss, is the plasmon at 10.65 eV.", "Up to 8 eV, the mean ε₂ of the transitions between bands has local peaks of 8.3 at 1.8 eV and 11 at 4.6 eV. It is already over 1 at 0.3 eV, the lowest energy that is looked at, so no onset is given. A clear window, in which it stays under 1 just above the plasmon, is looked for only where the plasmon lies under 5 eV.", "Between 0.5 and 5 eV, a small sphere of it in water absorbs with its most prominent peak at 0.96 eV, where its cross-section for each volume is 21 μm² per μm³ and ε is −3.7 + 4.6i. By 5 eV that cross-section has risen further, to 59. The sphere's plasmon needs ε₁ near −3.5 and a small ε₂.", "From 6.18 eV to 6.46 eV, ε₁ is negative for one polarisation and positive for another, and that is the widest of several such stretches. But to count as hyperbolic it has to be larger in size than ε₂ in both, and no such range is 0.05 eV wide. Within that stretch it comes nearest at 6.39 eV, where ε is −0.30 + 6.9i across c and 0.36 + 7.6i along c."]}, "run_times": {"this_property": ["r²SCAN+rVV10 single point with independent-particle optics (8 atoms, 245 k-points, 124 empty bands, k·p interpolation between the k-points): 24 s on 16 vCPUs (Intel Xeon)."]}}